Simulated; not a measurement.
{"formula": "Nb2O(PO4)2", "space_group": "Cmce", "property": "relaxed structure and formation energy", "method": {"name": "r²SCAN", "program": "dft", "known_error": "On oxides and halides in our tests, it missed measured formation enthalpies by 0.07 eV per atom and volumes by 1% on average. Its competing phases and elements may have used any of our builds. Put on one zero, their energies agreed within 0.13 meV per atom in nine of ten, but about one magnetic run in fifty ended in another state."}, "notes": ["A learned potential took the relaxation's first steps, and DFT finished it. No distortion of lower symmetry was looked for, except any that an order of spins or orbitals brings, so the crystal may be unstable against one.", "The hull is built from a list of measured and predicted phases of these elements, in the same method. Most of those were relaxed by a learned potential and then loosely by DFT, which in a few left the potential's cell as it was.", "In our tests the cohesive energies of 22 transition metals missed by 0.4 eV per atom on average, and a compound carries its elements' errors in proportion.", "A label such as O1 counts that element's sites, in the structure's order.", "The formation energy is relative to bcc Nb, black P (measured enthalpies usually start from red P or else from white P, which lies higher) and O₂ molecules.", "Our list of phases has no other structure of this formula, so none was compared.", "The relaxed crystal is itself among the listed phases, one from the Materials Project.", "Its gap is called direct or indirect in the zone of the magnetic cell, which is twice as large as the crystal's primitive cell and folds its bands.", "r²SCAN can choose the wrong magnetic order, or give one to a crystal that really has none."], "caution": "Some of these results are doubtful; see the notes after them.", "values": {"formation_energy_eV_per_atom": -2.572, "energy_above_hull_meV_per_atom": 73, "cohesive_energy_eV_per_atom": 6.05, "band_gap_eV": 0.96, "gap_is_direct": false, "least_direct_gap_eV": 0.99, "density_g_per_cm3": 3.96, "volume_Å3_per_atom": 12.64, "magnetic_order": "antiferromagnetic", "kind_of_order_is_decided_in_this_method": true, "net_moment_μB_per_formula_unit": 0.0, "dimensions_of_bonding": 3, "is_polar": false, "nearest_neighbours_Å": {"P–O": 1.49, "Nb–O": 1.88}, "neighbours": {"Nb": "7 O at 1.88 to 2.22 Å [NbO₇ pentagonal bipyramid]", "P": "4 O (1 at 1.49, 1 at 1.50 and 2 at 1.57 Å)", "O1": "2 Nb at 1.88 Å (180° apart)", "O2": "1 P at 1.49 Å and 1 Nb at 2.12 Å (P–O–Nb 172°)", "O3": "1 P at 1.50 Å and 1 Nb at 2.03 Å (P–O–Nb 172°)", "O4": "1 P at 1.57 Å and 2 Nb at 2.14 and 2.22 Å"}, "shortest_distances_of_other_pairs_Å": {"Nb–Nb": 3.63}, "lowest_mixture_of_other_formulas": [{"formula": "NbO(PO4)", "space_group": "P2_1/c", "share_of_atoms": 0.969, "formation_energy_eV_per_atom": -2.694, "structure_is_from": "the Materials Project"}, {"formula": "NbP", "space_group": "I4_1md", "share_of_atoms": 0.031, "formation_energy_eV_per_atom": -1.107, "structure_is_from": "the Materials Project"}], "energy_above_that_mixture_meV_per_atom": 73}, "structure": {"cell": {"a": 6.542, "b": 8.58, "c": 11.707}, "sites": [["Nb", "8f", 0, 0.2038, 0.0584], ["P", "8f", 0, 0.1061, 0.3513], ["O", "4a", 0, 0, 0], ["O", "8f", 0, 0.0643, 0.6218], ["O", "8f", 0, 0.1346, 0.2245], ["O", "16g", 0.1765, 0.1962, 0.4135]], "relaxed_in": "r²SCAN", "before_relaxation": {"source": "a calculated one from the Materials Project", "space_group": "Cmce", "cell": {"a": 6.661, "b": 8.694, "c": 11.833}, "sites": [["Nb", "8f", 0, 0.2037, 0.06], ["P", "8f", 0, 0.1055, 0.3527], ["O", "4a", 0, 0, 0], ["O", "8f", 0, 0.0647, 0.6254], ["O", "8f", 0, 0.1415, 0.227], ["O", "16g", 0.175, 0.1928, 0.4165]]}}, "notes_on_the_results": {"notes": ["Through its 7 O, Nb shares edges with 2 Nb and 1 P, and corners with 1 Nb and 4 P. Through its 4 O, P shares an edge with 1 Nb, and corners with 4 Nb.", "Without a U, the gap in r²SCAN of a compound with moments on an open d shell can be several times too narrow."]}, "run_times": {"relaxation_and_ground_state": ["The learned potential PET-MAD, first guess at the structure, which DFT may not use (26 atoms): 16 s on 4 vCPUs (AMD EPYC).", "r²SCAN single point, 2 runs (26 atoms): 16 s (64 k-points, light settings) and 22 s (30 k-points, spin-polarised) on 4 vCPUs (AMD EPYC).", "r²SCAN single point, 14 runs (spin-polarised): from 9 s (26 atoms, 64 k-points, light settings) to 39 s (52 atoms, 54 k-points, light settings) on 16 vCPUs (AMD EPYC), summing to 4.3 min.", "r²SCAN relaxation, 2 runs (spin-polarised): 24 s (52 atoms, 36 k-points, 6 steps) and 31 s (26 atoms, 64 k-points, 9 steps) on 16 vCPUs (AMD EPYC).", "r²SCAN single point (26 atoms, 64 k-points, spin-polarised, light settings): 68 s on 16 vCPUs (AMD EPYC).", "r²SCAN single point with band energies, 2 runs (52 atoms, 72 k-points, spin-polarised): 33 s (bands at 16 k-points) and 74 s (bands at 73 k-points) on 16 vCPUs (AMD EPYC).", "Together these used 2.2 vCPU-hours."]}}